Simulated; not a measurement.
{"formula": "Cr2O3", "space_group": "R-3c", "property": "core-level shift in X-ray photoemission", "of": {"line": "O 1s", "reference": "IrO₂, in space group 136"}, "method": {"name": "r²SCAN without a U or spin–orbit coupling, with a core electron taken out of one atom in a supercell of 80 atoms, and the valence electrons relaxed (ΔSCF). Our own script subtracts the reference crystal's result", "program": "VASP 6.6.1, with our DFT code and pydefect 0.10.1 for a charged supercell's images", "known_error": "Our only tests on magnets were ten lines of Fe, Co, Ni, NiO, Co₃Sn₂S₂, CuBi₂O₄ and VN (to which r²SCAN gives moments), of which divalent Cu's lay 1.5 eV below the measured one, and the others from 0.7 below to 0.4 above, while in ionic oxides without moments most lines were about 1 eV too high."}, "notes": ["The spins were started in the crystal's antiferromagnetic order, but without its U. The reference, IrO₂, is calculated with no moments allowed, so any shift includes what the moments themselves do.", "The hole leaves the supercell charged. The screening part includes a correction of +0.34 eV for its periodic images, with the electrons' permittivity of 6.6 to 6.9 that our DFT code gives in PBEsol+U.", "Counted from the valence band's top, as the known error's measurements of such crystals are too, a shift tells as much of that top as of the atom's charge. Counted from the Fermi level, as most spectra are, the line would lie higher by up to that top's real distance from the conduction band. The top is r²SCAN's, whose error differs between kinds of state, so a small shift between two crystals with unlike tops may be the functional's.", "A positive shift is a higher binding energy than the reference's. The initial-state part is from the level's depth in the ground state, and the screening part is positive where the hole is screened less well than in the reference. Satellites, vibrations and surfaces are left out.", "The level's depth is from the crystal's own cell, and the screening part from two runs of the supercell with the same settings, with the hole and without. There the hole's atom is a species of its own, and the others may have softer PAW files.", "The reference was calculated at its measured structure.", "The remaining notes are on the crystal's structure and ground state.", "In our tests on oxides, the gap in r²SCAN with a U missed measured ones by 0.5 eV on average, and was about as often too wide as too narrow.", "r²SCAN+U can choose the wrong magnetic order, or give one to a crystal that really has none."], "structure": {"cell": {"a": 4.967, "c": 13.635}, "sites": [["Cr", "12c", 0, 0, 0.1525], ["O", "18e", 0.3057, 0, 0.25]], "relaxed_in": "r²SCAN+U (U = 1 eV on Cr)", "starting_structure": "a measured one from the Crystallography Open Database"}, "values": {"binding_energy_from_the_valence_band_top_eV": 529.3, "binding_energy_shift_eV": -0.7, "initial_state_part_eV": -1.84, "screening_part_eV": 1.14, "counted_from": "the valence band's top", "reference_counted_from": "the Fermi level"}, "ground_state": {"method": "r²SCAN+U", "program": "our DFT code", "energy_above_hull_meV_per_atom": 0, "magnetic_order": "antiferromagnetic"}, "run_times": {"this_property": ["Our DFT code, PBEsol+U DFPT permittivity and Born charges with their ground state (10 atoms, 6×6×6 k-mesh, further k-points of its own for the field's response, spin-polarised): 15 s on 16 vCPUs (AMD EPYC).", "pydefect, image-charge correction: 2 s on 4 vCPUs (AMD EPYC).", "Its runs, timed or not, include those on its reference."]}}